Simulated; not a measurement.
{"formula": "Na2ZnNiF6", "space_group": "P2_1/c", "property": "orbital make-up of the electronic states", "method": {"name": "r²SCAN+U (U = 2.4 eV on Ni), with Löwdin's projections of the states", "program": "our DFT code", "known_error": "In our tests on eleven compounds of Cr to Ni, VASP's U, which acts on other orbitals than our DFT code's, gave the d states 1 to 9 points more of the valence edge, in one made the lowest empty state another band's, and moved the d states' centre up by up to 0.4 eV and the anion's p down by up to 0.6 in the five where those were compared, while another choice of orbitals often changes a share by 10 to 60% of itself."}, "notes": ["Our DFT code projects the states on free atoms' orbitals, made orthogonal by Löwdin's method, and our own script averages over energy, so counts and shares are approximate.", "A shell's centre is the mean energy of the middle 80% of its filled states, over all its element's atoms, and its marks are the means around their 10% and 90% points. Its count includes its share of the bonds, so a formally empty shell has one too.", "What a shell has below the lowest energy that is counted, as in the 2s bands of N, O and F, is left out, so its count can be short.", "In our tests against measurement (in arXiv:1505.05245 and arXiv:2007.11150), r²SCAN put the d states of Zn and Cd 1.6 to 3.2 eV too high.", "Energies are from the valence-band top, and states are counted down to −12 eV, or −17 for Zn 3d. A shell may have gaps between its marks, so its centre is a mean and needn't be a level. Weight in a distant band can pull a mark far out, and the centre too.", "The U lowers the filled states of the shell that it acts on and raises the empty ones, so these figures depend on its size.", "The shares of the highest filled and the lowest empty state are means over any states that are degenerate with them. Those within 0.3 eV can differ, since a flatter band nearby can outweigh that state.", "The rest of the states lies in shells that aren't named, such as most elements' outer s, or in no orbital, as between the atoms. At the lowest empty state it is so large that the named shells are a poor description. Most metals' empty p shells aren't projected on, so their neighbours' counts and shares take in part of that weight.", "The remaining notes are on the crystal's structure and ground state.", "In our tests on five chlorides and bromides, the gap in r²SCAN with a U was up to 1.5 eV too narrow. We have tested no fluoride, whose gap may be several eV too narrow.", "r²SCAN+U can choose the wrong magnetic order, or give one to a crystal that really has none."], "structure": {"cell": {"a": 5.346, "b": 5.561, "c": 9.355, "beta": 124.76}, "sites": [["Na", "4e", 0.2679, 0.0614, 0.7501], ["Zn", "2a", 0, 0, 0], ["Ni", "2d", 0.5, 0, 0.5], ["F", "4e", 0.1442, 0.0374, 0.2513], ["F", "4e", 0.2524, 0.6989, 0.0555], ["F", "4e", 0.3616, 0.201, 0.056]], "relaxed_in": "r²SCAN+U (U = 2.4 eV on Ni)", "starting_structure": "a calculated one from the Alexandria database"}, "values": {"filled_shells": {"Zn 3d": {"electrons_per_atom": 10.0, "centre_eV": -3.4, "lower_mark_eV": -5.0, "upper_mark_eV": -1.3}, "Ni 3d": {"electrons_per_atom": 8.1, "centre_eV": -1.78, "lower_mark_eV": -4.8, "upper_mark_eV": -0.4}, "F 2p": {"electrons_per_atom": 5.8, "centre_eV": -3.04, "lower_mark_eV": -5.0, "upper_mark_eV": -1.3}}, "shares_within_0.3_eV_of_the_valence_band_top_percent": {"F 2p": 51, "Ni 3d": 34, "Zn 3d": 14, "the rest": 1}, "shares_within_0.3_eV_of_the_conduction_band_bottom_percent": {"Ni 3d": 85, "F 2p": 8, "the rest": 7}, "shares_of_the_highest_filled_state_percent": {"F 2p": 56, "Ni 3d": 26, "Zn 3d": 17, "the rest": 1}, "shares_of_the_lowest_empty_state_percent": {"F 2p": 2, "the rest": 98}}, "ground_state": {"method": "r²SCAN+U", "program": "our DFT code", "energy_above_hull_meV_per_atom": 2, "magnetic_order": "antiferromagnetic"}, "run_times": {"this_property": ["Our DFT code, r²SCAN+U single point with density of states (20 atoms, 100 k-points, 880-point k-mesh for the density of states, spin-polarised): 1.8 min on 16 vCPUs (AMD EPYC)."]}}